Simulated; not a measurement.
{"formula": "LiCa2C3H", "space_group": "P4/mbm", "property": "point defect", "of": {"defect": "B on C's site", "site": ["C", "2d", 0, 0.5, 0]}, "method": {"name": "HSE06 supercell at one k-point, with the atoms held where r²SCAN left them after a search in PBEsol, and corrected for its size", "program": "VASP 6.6.1, with our DFT code for the band gap and the permittivities, and pydefect 0.10.1 for the correction", "known_error": "Only two deep acceptors' levels were checked, which were 0.06 and 0.13 eV deeper than measured; it binds localised holes less deeply than our study in r²SCAN, by up to 2 eV in the widest gaps."}, "notes": ["Only the nearest neighbours are listed, so longer bonds may be left out.", "A shallow level's depth isn't the hybrid's own, since the model takes its mass and permittivity from the study in r²SCAN.", "The remaining notes are on the crystal's structure and ground state.", "The gap in r²SCAN is typically 20 to 30% too narrow, by our tests."], "structure": {"cell": {"a": 6.792, "c": 3.75}, "sites": [["Li", "2a", 0, 0, 0], ["Ca", "4h", 0.1815, 0.6815, 0.5], ["C", "2d", 0, 0.5, 0], ["C", "4g", 0.3624, 0.8624, 0], ["H", "2b", 0, 0, 0.5]], "relaxed_in": "r²SCAN", "starting_structure": "a measured one from the Crystallography Open Database"}, "values": {"host_band_gap_eV": 2.0, "stable_charges": [0, -1], "further_charges_may_be_stable": true, "transition_levels": [{"charges": "0/-1", "above_valence_band_eV": 0.0, "below_conduction_band_eV": 2.0, "kind": "shallow acceptor"}]}, "ground_state": {"method": "r²SCAN", "program": "our DFT code", "energy_above_hull_meV_per_atom": 0, "magnetic_order": "none"}, "notes_on_the_results": {"notes": ["Charges from +3 to −1 were calculated, in a supercell of 56 atoms whose images lie 9.6 Å apart. There, at one mean-value k-point, away from Γ, VASP relaxed 16 defect structures with PBEsol, and then, with r²SCAN, the best at each charge that the defect held. A relaxation stops, often at its first step in the second functional, once it is predicted to gain under 4 meV more in the first or 8 meV in the second, and that gain is counted. One that runs out of steps may have up to 50 meV left. The size correction (after Kumagai and Oba) uses a static permittivity of 13 to 45 by axis. Of two sites it is on the one that is lowest at a charge of −1, by 0.19 eV in PBEsol. Its other charges were started only there, and on another site its levels may differ.", "VASP then ran HSE06 on three of the defect's structures and on the perfect cell, with the atoms held. Those are the states that were stable in r²SCAN or might become so, and the hybrid hasn't tested any other charge. The valence-band top is the perfect cell's highest level, moved by r²SCAN's step from its k-point to the true top, and the gap of 2.0 eV is HSE06's by our DFT code.", "As the Fermi level rises through the gap, the defect's charge goes from 0 to −1. (0/−1) is shallow: no deeper state of its hole was found, and a hydrogen-like model with a calculated band mass of 0.37 free-electron masses binds it by under 0.01 eV. No positive state was found to be stable in the gap (but no starting structure put a second hole into the first one's distortion).", "Counting from the valence-band top, the study from r²SCAN's energies, in the same gap, has (0/−1) at 0.10 eV. That study's energy at a charge of 0 isn't plain r²SCAN's, whose self-interaction tends to spread a carrier. The trapped hole's energy is taken from its orbital, as calculated in the same structure without that carrier.", "At a charge of −1, it has 2 C at 1.42 Å, where C had 2 C at 1.32 Å."]}, "run_times": {"this_property": ["Our DFT code, r²SCAN single point (14 atoms, 48 k-points): 9 s on 4 vCPUs (Intel Xeon).", "Our DFT code, HSE06 single point with band energies (14 atoms, 54 k-points, bands at 4 k-points): 40 s on 16 vCPUs (Intel Xeon).", "Our DFT code, r²SCAN single point with band energies (14 atoms, 108 k-points, bands at 4 k-points): 13 s on 4 vCPUs (Intel Xeon).", "Our DFT code, r²SCAN DFPT Γ-point phonons, permittivity and Born charges with their ground state (14 atoms, 80 k-points, further k-points of its own for the field's response): 19 s on 16 vCPUs (AMD EPYC).", "Our DFT code, r²SCAN DFPT Γ-point phonons with their ground state (14 atoms, 350 k-points): 35 s on 16 vCPUs (AMD EPYC).", "pydefect, finite-size charge corrections, 30 runs: 1 to 3 s each on 4 vCPUs (AMD EPYC), summing to 64 s.", "Its runs, timed or not, include those on the perfect crystal, and the semilocal search for the defect's structures."]}}